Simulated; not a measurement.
{"formula": "Rh2ZrIn", "space_group": "I4/mmm", "property": "electron–phonon coupling and superconductivity", "method": {"name": "Harmonic phonons and their coupling to the electrons by linear response in r²SCAN, without spin–orbit coupling, and then the isotropic Eliashberg equations, with an assumed μ* of 0.13, the conventional value (arXiv:cond-mat/9604124), which we take at the phonons' root mean square energy", "program": "dft", "known_error": "In our tests on 39 superconductors it gave 0.3 to 5.5 times the measured transition temperature, and typically 1.3 times, on 20 its λ was typically 1.5 times the value inferred from experiment, and a few metals that hardly superconduct, or don't, got transitions of up to 12 K."}, "notes": ["The mesh of phonons stands for a supercell 11 Å wide. The electrons' smearing of 0.4 eV, with which the phonons were calculated, can hide a weak charge-density wave. For the sums over the Fermi surface, the phonons and their coupling were interpolated onto a much denser mesh.", "A transition temperature of zero means that none was found down to 0.1 K."], "values": {"electron_phonon_coupling_lambda": 0.21, "lambda_by_the_element_that_moves": {"Rh": 0.12, "Zr": 0.04, "In": 0.05}, "three_lowest_branches_share_of_lambda_percent": 47, "most_strongly_coupled_share_of_the_zone_that_gives_half_of_lambda_percent": 23, "superconducting_temperature_K": 0.0, "superconducting_temperature_at_other_mu_star_K": {"0.10": 0, "0.16": 0}, "superconducting_temperature_anisotropic_K": 0.0, "sommerfeld_coefficient_with_phonon_enhancement_mJ_per_K2_per_mol_of_formula_units": 3.3, "states_of_both_spins_at_fermi_level_per_eV_per_atom": 0.29, "plasma_energy_eV": 4.5, "root_mean_square_fermi_speed_1e6_m_per_s": 0.67, "coupling_weighted_logarithmic_mean_phonon_energy_meV": 14, "coupling_weighted_root_mean_square_phonon_energy_meV": 16, "lambda_times_mean_square_phonon_energy_meV2": 57, "phonon_energy_below_which_half_of_lambda_lies_meV": 15, "highest_phonon_energy_meV": 30}, "structure": {"cell": {"a": 4.37, "c": 7.066}, "sites": [["Rh", "4d", 0, 0.5, 0.25], ["Zr", "2a", 0, 0, 0], ["In", "2b", 0, 0, 0.5]], "relaxed_in": "r²SCAN", "starting_structure": "a calculated one from the Open Quantum Materials Database"}, "ground_state": {"method": "r²SCAN", "program": "dft", "energy_above_hull_meV_per_atom": 0, "magnetic_order": "none"}, "notes_on_the_results": {"notes": ["With an eighth of the points on the mesh for the Fermi surface, λ comes out 2% lower. The full mesh's density of states is within 3% of the converged one. The phonons' own mesh wasn't refined. At q = (0.5, 0, 0.5) in the reciprocal axes of the cell that is given, where a distortion would double the primitive cell, the phonons are merely interpolated, so an instability there could be missed."]}, "run_times": {"this_property": ["r²SCAN single point (4 atoms, 128 k-points): 6 s on 4 vCPUs (Intel Xeon).", "r²SCAN relaxation (4 atoms, 600 k-points, 4 steps): 15 s on 4 vCPUs (Intel Xeon).", "r²SCAN relaxation (4 atoms, 15×15×15 k-mesh, 4 steps): 10 s on 16 vCPUs (Intel Xeon).", "r²SCAN DFPT electron–phonon coupling with its ground state, Boltzmann resistivity and Eliashberg equations (4 atoms, 432 k-points, 16-point q-mesh, 8,192-point fine k- and q-mesh): 1.8 h on 16 vCPUs (Intel Xeon).", "Together these used 29 vCPU-hours."]}}